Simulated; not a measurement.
{"formula": "MgGa4Al", "space_group": "P6/mmm", "property": "relaxed structure and formation energy", "method": {"name": "r²SCAN", "program": "dft", "known_error": "On alloys and other crystals with few anions or none in our tests, it missed measured formation enthalpies by 0.05 eV per atom and volumes by 1.5% on average. Its competing phases and elements may have used any of our builds. Put on one zero, their energies agreed within 0.13 meV per atom in nine of ten, but about one magnetic run in fifty ended in another state."}, "notes": ["The hull is built from a list of measured and predicted phases of these elements, in the same method. Most of those were relaxed by a learned potential and then loosely by DFT, which in a few left the potential's cell as it was.", "The states at the Fermi level are averaged over about 0.1 eV.", "The formation energy is relative to hcp Mg, α-Ga and fcc Al.", "Our list of phases has no other structure of this formula, so none was compared."], "structure": {"cell": {"a": 4.555, "c": 5.865}, "sites": [["Mg", "1a", 0, 0, 0], ["Ga", "4h", "1/3", "2/3", 0.2618], ["Al", "1b", 0, 0, 0.5]], "relaxed_in": "r²SCAN", "before_relaxation": {"source": "a calculated one from the Alexandria database", "space_group": "C2/m", "cell": {"a": 5.18, "b": 7.79, "c": 5.814, "beta": 105.95}, "sites": [["Mg", "2a", 0, 0, 0], ["Ga", "8j", 0.0248, 0.3229, 0.2544], ["Al", "2c", 0, 0, 0.5]]}}, "values": {"formation_energy_eV_per_atom": 0.038, "energy_above_hull_meV_per_atom": 118, "cohesive_energy_eV_per_atom": 2.74, "band_gap_eV": 0.0, "states_at_fermi_level_per_eV_per_atom": 0.33, "unenhanced_sommerfeld_coefficient_mJ_per_K2_per_mol_of_atoms": 0.78, "density_g_per_cm3": 5.2, "volume_Å3_per_atom": 17.57, "magnetic_order": "none", "dimensions_of_bonding": 3, "is_polar": false, "nearest_neighbours_Å": {"Ga–Ga": 2.63, "Mg–Al": 2.93}, "neighbours": {"Mg": "2 Al at 2.93 Å and 12 Ga at 3.05 Å", "Ga": "5 Ga (3 at 2.63, 1 at 2.79 and 1 at 3.07 Å), 3 Al at 2.98 Å and 3 Mg at 3.05 Å", "Al": "2 Mg at 2.93 Å and 12 Ga at 2.98 Å"}, "lowest_mixture_of_other_formulas": [{"formula": "Mg2Ga5", "space_group": "I4/mmm", "share_of_atoms": 0.583, "formation_energy_eV_per_atom": -0.137, "structure_is_from": "the Materials Project"}, {"formula": "Ga", "share_of_atoms": 0.25}, {"formula": "Al", "share_of_atoms": 0.167}], "energy_above_that_mixture_meV_per_atom": 118}, "notes_on_the_results": {"notes": ["DFT reaches this structure both by itself and after a learned potential has taken the relaxation's first steps. No distortion of lower symmetry was looked for, except any that an order of spins or orbitals brings, so the crystal may be unstable against one.", "The crystal's relaxation began in space group C2/m with 6 atoms in the primitive cell, and ended within 0.03 Å of the higher symmetry of space group P6/mmm.", "No moments survive from a start with parallel spins."]}, "run_times": {"relaxation_and_ground_state": ["The learned potential PET-MAD, first guess at the structure, which DFT may not use (6 atoms): 18 s on 4 vCPUs (AMD EPYC).", "r²SCAN single point, 4 runs (6 atoms): from 8 s (288 k-points, light settings) to 18 s (288 k-points, spin-polarised, light settings) on 4 vCPUs (Intel Xeon), summing to 50 s.", "r²SCAN relaxation, 5 runs (6 atoms): from 6 s (360 k-points, 6 steps) to 17 s (896 k-points, 8 steps) on 16 vCPUs, summing to 49 s.", "r²SCAN relaxation, 2 runs (6 atoms, 144 k-points): 16 s (6 steps) and 23 s (11 steps) on 4 vCPUs (Intel Xeon).", "r²SCAN single point with band energies (6 atoms, 450 k-points, bands at 528 k-points): 7 s on 16 vCPUs (AMD EPYC).", "Together these used 22 vCPU-minutes."]}}